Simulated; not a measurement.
{"formula": "La5Ir2Pt2", "space_group": "Cmce", "property": "relaxed structure and formation energy", "method": {"name": "r²SCAN", "program": "our DFT code", "known_error": "On alloys and other crystals with few anions or none in our tests, it missed measured formation enthalpies by 0.05 eV per atom and volumes by 1.5% on average. Its competing phases and elements may have used any of our builds. Put on one zero, their energies agreed within 0.13 meV per atom in nine of ten, but about one magnetic run in fifty ended in another state."}, "notes": ["A learned potential took the relaxation's first steps, and DFT finished it. No distortion of lower symmetry was looked for, except any that an order of spins or orbitals brings, so the crystal may be unstable against one.", "The values with spin–orbit coupling rest on a further run, with no atom moved. All the others leave it out. In our tests on six compounds, our DFT code and VASP differed by 0.01 eV per atom on average in the coupling's effect on the formation energy.", "The hull is built from a list of measured and predicted phases of these elements, in the same method. Most of those were relaxed by a learned potential and then loosely by DFT, which in a few left the potential's cell as it was.", "In our tests the cohesive energies of 22 transition metals missed by 0.4 eV per atom on average, and a compound carries its elements' errors in proportion.", "The states at the Fermi level are averaged over about 0.1 eV.", "A label such as La1 counts that element's sites, in the structure's order.", "The formation energy is relative to double hcp La, fcc Ir and fcc Pt.", "Our list of phases has no other structure of this formula, so none was compared."], "values": {"formation_energy_eV_per_atom": -0.954, "energy_above_hull_meV_per_atom": 38, "cohesive_energy_eV_per_atom": 5.98, "band_gap_eV": 0.0, "states_at_fermi_level_per_eV_per_atom": 0.52, "unenhanced_sommerfeld_coefficient_mJ_per_K2_per_mol_of_atoms": 1.23, "density_g_per_cm3": 10.43, "volume_Å3_per_atom": 25.98, "magnetic_order": "none", "formation_energy_with_spin_orbit_eV_per_atom": -0.921, "band_gap_with_spin_orbit_eV": 0.0, "states_at_fermi_level_with_spin_orbit_per_eV_per_atom": 0.5, "dimensions_of_bonding": 3, "is_polar": false, "nearest_neighbours_Å": {"Ir–Ir": 2.9, "La–Ir": 3.01, "La–Pt": 3.06}, "neighbours": {"La1": "2 Pt at 3.06 Å, 4 Ir (2 at 3.09 and 2 at 3.10 Å) and 8 La (4 at 3.53 and 4 at 3.58 Å)", "La2": "3 Ir (1 at 3.01, 1 at 3.09 and 1 at 3.15 Å), 3 Pt (1 at 3.08, 1 at 3.09 and 1 at 3.14 Å) and 4 La at 3.53 to 3.78 Å", "Ir": "1 Ir at 2.90 Å and 8 La at 3.01 to 3.15 Å", "Pt": "7 La at 3.06 to 3.14 Å"}, "lowest_mixture_of_other_formulas": [{"formula": "La4Ir2Pt", "space_group": "I-42d", "share_of_atoms": 0.778, "formation_energy_eV_per_atom": -0.912, "structure_is_from": "Alexandria"}, {"formula": "LaPt", "space_group": "Cmcm", "share_of_atoms": 0.222, "formation_energy_eV_per_atom": -1.273, "structure_is_from": "the Materials Project"}], "energy_above_that_mixture_meV_per_atom": 38}, "structure": {"cell": {"a": 15.039, "b": 7.933, "c": 7.84}, "sites": [["La", "4a", 0, 0, 0], ["La", "16g", 0.134, 0.173, 0.3343], ["Ir", "8f", 0, 0.1304, 0.6292], ["Pt", "8d", 0.2037, 0, 0]], "relaxed_in": "r²SCAN", "before_relaxation": {"source": "a calculated one from the Alexandria database", "space_group": "Cmce", "cell": {"a": 15.1, "b": 7.935, "c": 7.866}, "sites": [["La", "4a", 0, 0, 0], ["La", "16g", 0.1341, 0.1725, 0.3347], ["Ir", "8f", 0, 0.1309, 0.6297], ["Pt", "8d", 0.2031, 0, 0]]}}, "notes_on_the_results": {"notes": ["The relaxed crystal is itself among the listed phases, one from Alexandria.", "No lower state came from starting with parallel spins."]}, "run_times": {"relaxation_and_ground_state": ["The learned potential PET-MAD, first guess at the structure, which DFT may not use (18 atoms): 12 s on 4 vCPUs (AMD EPYC).", "Our DFT code, r²SCAN single point, 3 runs (18 atoms): from 18 s (90 k-points, light settings) to 45 s (90 k-points, spin-polarised, light settings) on 4 vCPUs, summing to 1.8 min.", "Our DFT code, r²SCAN single point, 2 runs (18 atoms): 11 s (200 k-points) and 18 s (90 k-points, spin-polarised, light settings) on 16 vCPUs (AMD EPYC).", "Our DFT code, r²SCAN relaxation (18 atoms, 90 k-points, 5 steps): 83 s on 4 vCPUs (Intel Xeon 6975P-C).", "Our DFT code, r²SCAN single point with band energies (18 atoms, 90 k-points, bands at 95 k-points): 1.8 min on 4 vCPUs (Intel Xeon 6975P-C).", "Our DFT code, r²SCAN single point with density of states (18 atoms, 48 k-points, 384-point k-mesh for the density of states): 63 s on 4 vCPUs (Intel Xeon 6975P-C).", "Our DFT code, r²SCAN+SOC single point with density of states (18 atoms, 48 k-points, 384-point k-mesh for the density of states): 7 s on one H100 GPU.", "Together these used 33 vCPU-minutes and 7 s of an H100."]}}